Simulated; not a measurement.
{"formula": "Sc2SiO5", "space_group": "C2/c", "property": "Seebeck coefficient against doping and temperature", "of": {"carriers": "holes"}, "method": {"name": "Boltzmann equation at a constant relaxation time, on r²SCAN's bands with spin–orbit coupling", "program": "The DFT code and BoltzTraP2 26.3.1", "known_error": "In our only tests with gaps over 1 eV in r²SCAN, on three oxides and TiCoSb, whose gaps reach 2.2 eV, it fell short of all 14 measured coefficients, typically by a third. Our checks add no k-points between the lines that a note describes, so a value can occasionally be off by several times what they show, above all where many bands cross near an edge, as in a supercell."}, "notes": ["Each mass is that of one parabolic band with as many holes and the same conductivity or Seebeck coefficient.", "While one sign of carrier conducts, the coefficient depends on how the relaxation time changes with energy, and not on its length. The second set of values has scattering in proportion to the density of states, which in doped crystals missed measurements by more, nearly always falling short, and sometimes had the wrong sign.", "Doping only moves the Fermi level in the static crystal's bands, which is crude at 10²¹ per cm³. Phonon drag and polarons are left out, and whether the crystal can be so doped or so heated isn't calculated.", "The remaining notes are on the crystal's structure and ground state.", "The gap in r²SCAN is typically 20 to 30% too narrow, by our tests."], "caution": "Some of these results are doubtful; see the notes after them.", "structure": {"cell": {"a": 13.664, "b": 6.426, "c": 9.966, "beta": 121.01}, "sites": [["Sc", "8f", 0.0452, 0.2455, 0.4872], ["Sc", "8f", 0.1409, 0.1172, 0.8445], ["Si", "8f", 0.1812, 0.4024, 0.309], ["O", "8f", 0.0137, 0.0956, 0.8927], ["O", "8f", 0.0814, 0.4718, 0.1346], ["O", "8f", 0.1294, 0.2046, 0.3549], ["O", "8f", 0.2021, 0.156, 0.6878], ["O", "8f", 0.2025, 0.4164, 0.934]], "relaxed_in": "r²SCAN", "starting_structure": "a calculated one from the Materials Project"}, "values": {"net_doping_per_cm3": [1e+18, 1e+19, 1e+20, 1e+21], "seebeck_coefficient_microvolt_per_K": {"300 K": [739, 540, 342, 141], "600 K": [782, 584, 385, 185], "900 K": [821, 623, 424, 227]}, "seebeck_coefficient_with_scattering_by_density_of_states_microvolt_per_K": {"300 K": [745, 547, 349, 154], "600 K": [777, 578, 380, 175], "900 K": [799, 601, 402, 200]}, "seebeck_coefficient_by_axis_microvolt_per_K": {"best conducting": {"300 K": [745, 547, 348, 144], "600 K": [775, 577, 378, 173], "900 K": [803, 604, 406, 205]}, "second": {"300 K": [702, 504, 305, 116], "600 K": [830, 632, 435, 254], "900 K": [900, 701, 504, 311]}, "third": {"300 K": [700, 501, 302, 105], "600 K": [824, 626, 430, 252], "900 K": [902, 704, 506, 315]}}, "conductivity_over_relaxation_time_1e18_per_ohm_m_s": {"300 K": [0.0058, 0.058, 0.57, 5.3], "600 K": [0.0043, 0.043, 0.43, 3.9], "900 K": [0.0031, 0.031, 0.31, 2.9]}, "conductivity_over_relaxation_time_by_axis_1e18_per_ohm_m_s": {"best conducting": {"300 K": [0.015, 0.15, 1.5, 14], "600 K": [0.011, 0.11, 1.1, 10], "900 K": [0.0076, 0.076, 0.75, 6.8]}, "second": {"300 K": [0.0015, 0.015, 0.15, 1.1], "600 K": [0.0011, 0.011, 0.11, 1.1], "900 K": [0.0011, 0.011, 0.11, 1.1]}, "third": {"300 K": [0.00088, 0.0087, 0.085, 0.62], "600 K": [0.00062, 0.0062, 0.062, 0.57], "900 K": [0.00061, 0.0061, 0.061, 0.61]}}, "fermi_level_below_the_valence_band_top_eV": {"300 K": [-0.17, -0.11, -0.05, 0.02], "600 K": [-0.39, -0.27, -0.15, -0.02], "900 K": [-0.62, -0.44, -0.26, -0.08]}, "conductivity_mass_in_electron_masses": {"300 K": [4.9, 4.9, 4.9, 5.3], "600 K": [6.5, 6.6, 6.6, 7.2], "900 K": [9.0, 9.0, 9.1, 9.8]}, "seebeck_mass_in_electron_masses": {"300 K": [6.7, 6.7, 6.6, 5.6], "600 K": [4.7, 4.7, 4.6, 4.2], "900 K": [4.2, 4.2, 4.2, 4.0]}, "highest_power_factor_over_relaxation_time_1e10_W_per_m_K2_s": {"300 K": 11, "600 K": 13, "900 K": 15}, "doping_at_that_power_factor_per_cm3": {"300 K": 6e+20, "600 K": 9e+20, "900 K": 1e+21}, "seebeck_coefficient_at_that_power_factor_microvolt_per_K": {"300 K": 188, "600 K": 191, "900 K": 227}, "gap_of_these_bands_eV": 5.08}, "ground_state": {"method": "r²SCAN", "program": "dft", "energy_above_hull_meV_per_atom": 15, "magnetic_order": "none"}, "notes_on_the_results": {"notes": ["The bands have a gap of 5.08 eV, against a gap of 5.08 eV without spin–orbit coupling.", "Within 0.3 eV of their top, the valence bands have maxima at the zone-boundary point k = (0.5, 0.5, 0) (one valley), at a point near k = (1, 0.22, 0) (2 valleys, 0.15 eV lower), at Γ (one valley, 0.16 eV lower), at a point near k = (0.01, 0.32, −0.5) (2 valleys, 0.20 eV lower) and further off at other points. Here k is in the reciprocal axes of the conventional cell. Valleys with a barrier of under 15 meV between them count as one. Where two bands cross, the interpolation can make the crossing look like a valley.", "The sums count the calculated bands' states within 1.2 eV of the band edges, with BoltzTraP2's limit on the Fermi function's argument (fd._FD_XMAX) set to 60. For the second set, our script finds the mean squared velocity at each energy in bins of 0.005 meV, on up to eight randomly shifted k-meshes.", "BoltzTraP2 interpolated the bands from 456 k-points that symmetry leaves distinct, and misses further points near the edges by about 1 meV. The crystal's lattice planes lie up to 8.5 Å apart, so each k-point near a band edge was put on a line of 12 across the zone, at right angles to those planes. As a check, the sums were repeated with lines of half as many, and with a Fourier series that is smoother from one line to the next, each time with other random shifts. That changes the given tables of Seebeck coefficients and conductivities by 3% or less, with a coefficient's size taken as at least 86 μV/K and at most 500.", "The values without an axis are for grains of all orientations side by side. In so low a symmetry the axes are the conductivity's principal ones, which are found anew at each doping and temperature. It can conduct under 5% as well along the third as it does at best, so the coefficient there is of little use.", "The highest power factor is sought among the dopings of 10¹⁷ to 10²¹ per cm³ that give the coefficient the carriers' own sign, and leave the Fermi level within 0.5 eV of the gap. At 900 K it is still rising at one of those limits."]}, "run_times": {"this_property": ["r²SCAN+SOC single point with band energies, 2 runs (32 atoms, 30 k-points): 45 s (bands at 36 k-points) and 1.9 min (bands at 149 k-points) on 16 vCPUs (AMD EPYC).", "r²SCAN+SOC single point with band energies, 2 runs (32 atoms, 30 k-points): 2.3 min (bands at 155 k-points) and 2.5 min (bands at 154 k-points) on 16 vCPUs (Intel Xeon).", "BoltzTraP2, band interpolation and Boltzmann transport, 3 runs (32 atoms, 37 bands): from 48 s (234 irreducible k-points) to 64 s (456 irreducible k-points) on 4 vCPUs (AMD EPYC), summing to 2.7 min.", "BoltzTraP2, band interpolation and search for valleys (32 atoms, 37 bands, 153 irreducible k-points): 3 s on 4 vCPUs (AMD EPYC).", "Together these used 2.2 vCPU-hours."]}}